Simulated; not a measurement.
{"formula": "Tl2Cd2(SO4)3", "space_group": "P2_13", "property": "the elastic constants, and the bulk, shear and Young's moduli, in a hybrid", "method": {"name": "small strains in a hybrid, starting from the crystal as relaxed in r²SCAN0", "program": "dft", "run_in": "r²SCAN0", "in_general": "The crystal is strained slightly along each independent direction, in the hybrid that relaxed it and its own magnetic order. Each cell's atoms are relaxed on a coarse k-mesh, and r²SCAN's change of stress on a fine one corrects for that, except in a magnetic or correlated insulator, or where a strain nearly closes r²SCAN's gap. The moduli are Hill's means at 0 K. The DFT code relaxes the crystal and each strained cell's atoms, and gives the stresses. Our own scripts combine them and fit the constants."}, "structure": {"cell": {"a": 10.391}, "sites": [["Tl", "4a", 0.0535, 0.0535, 0.0535], ["Tl", "4a", 0.8198, 0.8198, 0.8198], ["Cd", "4a", 0.3317, 0.3317, 0.3317], ["Cd", "4a", 0.5889, 0.5889, 0.5889], ["S", "12b", 0.0138, 0.2239, 0.3757], ["O", "12b", 0.0011, 0.5912, 0.1718], ["O", "12b", 0.0094, 0.0658, 0.7436], ["O", "12b", 0.0298, 0.8132, 0.2237], ["O", "12b", 0.0904, 0.8518, 0.7483]], "relaxed_in": "r²SCAN0", "starting_structure": "a measured one from the Crystallography Open Database"}, "values": {"bulk_modulus_in_GPa": null, "shear_modulus_in_GPa": null, "Young's_modulus_in_GPa": null}, "notes_on_the_results": {"notes": ["There are no elastic constants in r²SCAN0. The strained cells are first relaxed in r²SCAN, from r²SCAN0's structure. There a strain of about 1% moves atoms by up to 0.66 Å, too far for the stresses to be taken as linear in it. So in that functional, and at that lattice, the crystal is very soft along that motion, or unstable. Atoms of the site O1 move furthest, one of them roughly along a, under the strain ε₂ = +1%, ε₅ = −1.5%."]}, "run_times": {"this_calculation": ["r²SCAN relaxation in a fixed cell for the elastic constants, 3 runs (76 atoms, 3×3×3 k-mesh): from 4.0 min (13 steps) to 29 min (28 steps) on 16 vCPUs, summing to 57 min."]}}